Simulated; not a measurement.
{"film": "amorphous In–Zn oxide (In:Zn = 1:3)", "defect": "an oxygen vacancy", "method": "Plane-wave PAW DFT in VASP 6.6.1, with the potentials In_d, Ga_d_GW, Zn, O and H, at 450 eV, in a periodic amorphous cell of about 72 metal atoms, made self-consistent at the one k-point (¼, ¼, ¼). Each run begins with a rough one in PBEsol, which in a charged cell gives a BRMIX warning, as it starts from neutral atoms. Every run is a single point at a structure that r²SCAN relaxed in our DFT code, in a cell that a learned potential had quenched. A defect's structure is a minimum from a search about one site. It needn't be the lowest there, nor its charge the stable one. The cell has one defect for about 100 O, and a uniform background cancels any charge. Its O are matched to the perfect film's by the least movement, which also names any vacant site, and a distance from the defect is from the nearest of that site and its H. r²SCAN and LAK are meta-GGAs, and HSE06 is a screened hybrid. A quadrupole coupling, as NMR sees it, is C_Q = eQV_zz/h, where V_zz is the largest principal value in size of the electric field gradient at the nucleus, with the atoms at rest and no spin. η is that tensor's asymmetry, from 0 to 1, and near 1 the sign of C_Q means little. Q is 2.85783 for ²H, −25.58 for ¹⁷O, 772 for ¹¹⁵In, 107 for ⁷¹Ga and 122 for ⁶⁷Zn, in mb (Pyykkö, Mol. Phys. 116, 1328, 2018), the last good to 8%. The cores are frozen, so their polarisation is left out. The atoms described are any H, any hydroxyl's O, the nearest metal to any H on metal and, where electrons are trapped, the nearby metal or pair of metals whose spheres gain most s electrons in r²SCAN. Beside an H, those must also match the metals that hold the electrons in our DFT code. If that leaves no O or no metal, the most changed one is added, which is that within 4 Å whose 1s level the defect moves most, up or down. In, Ga and Zn count as bonded to O within 2.65, 2.35 and 2.5 Å, and to H within 2.45, 2.2 and 2.25, and H to O within 1.3.", "film's_making": "The film is modelled by 7 cubic, periodic and stoichiometric cells of 153 atoms, with no surface and no hydrogen of their own. A learned potential cooled each from a melt, at 30 K/ps from 1,900 to 700 K, at no pressure. Most compositions were cooled more slowly, but those like this one then tend to crystallise. 3 more of this film's cells were dropped for beginning to crystallise. r²SCAN relaxed the cells to zero pressure, though a cube keeps a shear stress of about 1 GPa, and aged them: it put a vacancy (neutral, and +2) or a proton at each O, or a hydride beside each metal atom, relaxed, undid that and relaxed again, and kept any form that was over 0.04 eV lower with no O–O or metal–metal bond. A wider search can still find lower ones. A sputtered or ALD film isn't made so, and its structure may differ.", "known_errors": "Against PySCF's r²SCAN with all electrons in 11 small molecules, the gradients at In, Ga and Zn were on average 10 to 12% too small with the usual potentials, and 2 to 4% with semicore ones, which free the next s and p shells. With either they were about 4% too small at O, and 3% too large at H. In four cells of amorphous InGaZnO₄, semicore potentials raised In's by 10%, Ga's by 9% and Zn's by 4%. No value here is corrected for that. In five defects' cells with the usual potentials, a cutoff of 600 eV or four k-points moved an element's in r²SCAN by under 1% on average. No larger cell was tried, and no second code has repeated a film.", "lab_check": "Against seven measured couplings of Zn, Ga and O in crystalline oxides and hydroxides, r²SCAN's median miss was 20%, which misses our bar of 15%, LAK's 20% and HSE06's 18%. r²SCAN's were 20 to 26% too small at three Ga, 43% at the one Zn, and up to 17% too large at three O. With semicore potentials, which we tried afterwards, its median miss was 18%. We found none at In or H, or in a film.", "series": "Quadrupole couplings: oxygen vacancies in amorphous In–Zn oxide (In:Zn = 1:3)", "cell": {"name": "cell 1, site 129", "atoms_with_no_defect": "In18 Zn54 O81", "side_Å": 12.35, "film's_density_g/cm³": 6.03}, "charge": "0", "metals_about_the_vacant_site_in_the_perfect_film": "In3Zn", "atoms_within_4_Å_of_the_defect_or_described_below,_by_their_numbers_in_this_cell,_xyz_in_Å": "the vacant site: 0.00 0.00 0.00; In 17: 0.12 -0.56 -1.88; In 6: 1.96 -0.05 0.45; O 136: -0.73 1.93 1.30; In 8: -1.58 2.04 -0.62; O 132: -1.90 0.35 -1.88; Zn 24: -1.43 0.27 2.31; O 143: -1.18 -2.51 -0.06; Zn 71: -2.58 -1.10 -0.57; O 119: 2.34 -1.02 -1.63; O 140: 2.28 1.99 -0.42; Zn 18: 1.23 2.61 1.12; O 111: -2.93 -0.43 1.27; O 120: 2.12 -2.10 1.51; O 80: -0.10 2.74 -1.92; O 74: 2.06 1.27 2.37; O 78: -0.06 -0.62 3.38; In 1: 0.68 -3.44 0.80; O 142: 0.85 0.28 -3.67; O 106: -0.84 -2.11 -3.08; Zn 29: -0.79 -3.46 -1.72", "about_this_form": ["In r²SCAN this form's highest filled level lies over the conduction edge or within 0.3 eV of it, so in a larger cell the band may take its electrons."], "nuclei": [{"nucleus": "¹⁷O of atom 136", "is": "the most changed O within 4 Å", "neighbours_(and_how_many_O_each_metal_has)": "Zn at 1.95 Å (4 O), Zn at 2.07 Å (4 O), Zn at 2.08 Å (4 O), In at 2.11 Å (5 O)", "from_the_defect_Å": 2.44, "in_the_perfect_film": "Zn at 1.89 Å (4 O), Zn at 2.02 Å (4 O), In at 2.10 Å (6 O), Zn at 2.14 Å (4 O)", "moved_from_there_Å": 0.19, "in_the_perfect_film_in_r²SCAN": {"C_Q_MHz": 1.92, "η": 0.46}, "C_Q_MHz": {"r²SCAN": 2.08, "LAK": 2.01, "HSE06": 2.15}, "η": {"r²SCAN": 0.18, "LAK": 0.13, "HSE06": 0.25}}, {"nucleus": "¹¹⁵In of atom 17", "is": "a metal with a share of the trapped electrons", "neighbours": "O at 2.11, 2.18, 2.21 and 2.28 Å; nearest metal In at 3.02 Å", "from_the_defect_Å": 1.96, "in_the_perfect_film": "O at 2.08, 2.11, 2.13, 2.18 and 2.19 Å; nearest metal Zn at 3.04 Å", "moved_from_there_Å": 0.16, "s_electrons_gained_in_r²SCAN": 0.1, "in_the_perfect_film_in_r²SCAN": {"C_Q_MHz": 228, "η": 0.43}, "C_Q_MHz": {"r²SCAN": 216, "LAK": 223, "HSE06": 232}, "η": {"r²SCAN": 0.42, "LAK": 0.54, "HSE06": 0.46}}, {"nucleus": "¹¹⁵In of atom 6", "is": "a metal with a share of the trapped electrons", "neighbours": "O at 2.12, 2.24, 2.31, 2.33 and 2.33 Å; nearest metal Zn at 2.84 Å", "from_the_defect_Å": 2.01, "in_the_perfect_film": "O at 2.10, 2.11, 2.21, 2.26, 2.29 and 2.29 Å; nearest metal Zn at 2.87 Å", "moved_from_there_Å": 0.12, "s_electrons_gained_in_r²SCAN": 0.08, "in_the_perfect_film_in_r²SCAN": {"C_Q_MHz": -233, "η": 0.38}, "C_Q_MHz": {"r²SCAN": -166, "LAK": -183, "HSE06": -180}, "η": {"r²SCAN": 0.55, "LAK": 0.49, "HSE06": 0.53}}], "other_atoms_within_4_Å": {"columns": "the atom (and its neighbours), its distance from the defect in Å, C_Q in MHz in the perfect film in r²SCAN, the same here in r²SCAN, LAK and HSE06, and η here in r²SCAN", "rows": ["In 8 (5 O, was 6 O) 2.66 265 250 248 260 0.45", "O 132 (In2Zn2) 2.70 -1.93 -2.25 -2.19 -2.18 0.37", "Zn 24 (4 O) 2.73 20.7 -24.1 -24.6 -25.1 0.98", "O 143 (InZn3) 2.77 3.15 2.98 2.82 3.12 0.62", "Zn 71 (4 O) 2.86 -20.6 -17.3 -17.7 -17.8 0.92", "O 119 (In3Zn2) 3.03 1.81 1.69 1.46 -1.80 0.70", "O 140 (InZn3) 3.06 3.15 3.27 -3.05 3.43 0.97", "Zn 18 (4 O) 3.10 13.8 -15.7 -16.0 -16.4 0.29", "O 111 (InZn3) 3.22 4.44 4.36 4.19 4.50 0.72", "O 120 (In2Zn2) 3.34 3.18 3.29 3.08 3.38 0.45", "O 80 (InZn3) 3.34 -2.17 -2.39 -2.21 -2.54 0.51", "O 74 (InZn3) 3.38 -3.25 -2.86 -2.72 -2.94 0.95", "O 78 (InZn3) 3.43 3.14 3.98 3.76 4.17 0.40", "In 1 (5 O) 3.60 246 247 245 258 0.35", "O 142 (InZn3) 3.78 2.77 2.92 2.79 2.97 0.43", "O 106 (InZn3) 3.83 -2.96 -2.77 -2.66 -2.83 0.74", "Zn 29 (4 O) 3.94 -11.2 -11.6 -11.8 -12.1 0.81"]}, "run_times": ["r²SCAN ground state, with core levels and field gradients, in VASP, 2 runs (152 to 153 atoms): 464 to 504 s each on 16 vCPUs (AMD EPYC).", "LAK ground state, with core levels and field gradients, in VASP (152 atoms): 537 s on 16 vCPUs (Intel Xeon).", "HSE06 ground state, with core levels and field gradients, in VASP (152 atoms): 2,904 s on 16 vCPUs (AMD EPYC)."]}